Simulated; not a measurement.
{"formula": "Sr2Cu(PO4)2", "space_group": "C2/m", "property": "phonon spectrum", "method": {"name": "harmonic phonons by finite displacements in r²SCAN", "program": "The DFT code for the forces and phonopy 4.13 for the interpolation, with our own scripts for the force constants and sums", "known_error": "In our tests of r²SCAN on magnetic insulators, mostly with a U, the highest optical frequency at Γ, without any longitudinal shift, was typically 1% from the measured one and at worst 35% (17 crystals), and the entropy, which lacks the spins' part, up to 22% too low (4)."}, "notes": ["The force constants are from frozen waves at 12 distinct wavevectors, on a superlattice that is at least 12 Å across.", "Its magnetic state has less symmetry than its space group, as has any distortion that comes with it, which can split modes, and where it makes two kinds of one named point, the softer is listed.", "The LO–TO splitting is from Born charges and ε∞ found by perturbation theory with PBEsol+U, on the crystal as relaxed in PBEsol+U, with a U of 7 eV on Cu, so the longitudinal modes and the highest frequency are less sure than the rest.", "The optical frequencies at Γ are without the shift of the longitudinal modes.", "The sums over the modes are given whether or not the crystal survives to each temperature, and leave out anharmonicity, thermal expansion and the spins' part.", "An instability between the calculated wavevectors could be missed, as could a weak one to a uniform strain.", "The Debye temperature is that of a Debye spectrum with the same mean frequency, and can lie far from the usual one, which rests on the sound waves.", "The dispersion's lines are in the reciprocal axes of the conventional cell, and run from Γ up to the wave that doubles the primitive cell. A point with * is interpolated, which is least sure for the lowest branches, and can make a real mode imaginary. At ζ = 0 the longitudinal modes have their shift for that direction. The moments make some equivalent directions unlike. Each line is only one of those, and its indices don't say which.", "Wavevectors q are in the reciprocal axes of the conventional cell.", "The remaining notes are on the crystal's structure and ground state.", "r²SCAN can choose the wrong magnetic order, or give one to a crystal that really has none."], "caution": "The crystal's structure or ground state is in some doubt; see the notes after the results.", "values": {"has_imaginary_modes": false, "highest_frequency_cm-1": 1173, "optical_frequencies_at_gamma_cm-1": [91, 99, 120, 130, 139, 141, 146, 152, 171, 186, 187, 205, 231, 235, 243, 294, 312, 335, 419, 436, 462, 469, 539, 552, 560, 581, 619, 622, 937, 938, 948, 951, 1028, 1064, 1106, 1128], "highest_longitudinal_frequency_at_gamma_cm-1": 1163, "frequencies_at_zone_boundary_cm-1": {"q = (0, 0, 1/2)": [50, 59, 63, 92, 110, 127, 127, 132, 133, 145, 170, 175, 182, 214, 217, 227, 239, 242, 284, 319, 346, 431, 436, 444, 468, 546, 557, 566, 585, 627, 628, 937, 938, 951, 951, 1068, 1075, 1118, 1137], "q = (1, 0, 1/2)": [54, 94, 95, 112, 117, 121, 123, 141, 148, 150, 174, 182, 186, 192, 203, 225, 234, 243, 279, 312, 341, 418, 420, 439, 482, 542, 550, 565, 590, 616, 646, 933, 941, 948, 951, 1023, 1075, 1111, 1173], "q = (1, 0, 0)": [58, 78, 82, 91, 108, 117, 122, 137, 143, 148, 165, 169, 178, 193, 215, 217, 235, 244, 289, 321, 346, 419, 430, 442, 484, 543, 564, 570, 579, 613, 638, 933, 941, 948, 953, 1040, 1070, 1126, 1156], "q = (1/2, 1/2, 0)": [63, 86, 87, 104, 113, 127, 129, 136, 159, 166, 172, 180, 200, 204, 235, 237, 242, 269, 308, 311, 325, 414, 429, 483, 485, 535, 572, 575, 581, 598, 618, 927, 934, 975, 1021, 1031, 1046, 1113, 1132], "q = (1/2, 1/2, 1/2)": [81, 98, 101, 114, 122, 137, 139, 144, 152, 162, 167, 177, 196, 198, 233, 240, 248, 270, 307, 313, 324, 405, 419, 484, 484, 536, 568, 569, 583, 606, 621, 929, 933, 973, 1027, 1030, 1042, 1104, 1143]}, "dispersion_cm-1": {"(ζ, 0, 0)": {"ζ = 0": [0, 0, 0, 91, 99, 120, 130, 139, 141, 147, 152, 171, 187, 201, 205, 235, 243, 253, 294, 312, 350, 419, 436, 463, 469, 552, 560, 560, 581, 622, 625, 937, 938, 950, 951, 1044, 1064, 1128, 1147], "ζ = 1/2*": [40, 46, 85, 87, 104, 114, 121, 129, 136, 158, 168, 170, 172, 205, 206, 230, 233, 247, 292, 317, 348, 422, 427, 454, 477, 545, 562, 568, 581, 615, 633, 934, 941, 948, 952, 1042, 1068, 1125, 1152], "ζ = 1": [58, 78, 82, 91, 108, 117, 122, 137, 143, 148, 165, 169, 178, 193, 215, 217, 235, 244, 289, 321, 346, 419, 430, 442, 484, 543, 564, 570, 579, 613, 638, 933, 941, 948, 953, 1040, 1070, 1126, 1156]}, "(0, ζ, 0)": {"ζ = 0": [0, 0, 0, 91, 99, 120, 135, 139, 141, 146, 170, 171, 186, 187, 206, 231, 235, 243, 294, 335, 357, 419, 436, 462, 476, 539, 552, 570, 581, 619, 622, 938, 948, 951, 1028, 1033, 1064, 1106, 1128], "ζ = 1/2*": [62, 78, 102, 104, 106, 118, 127, 145, 161, 164, 169, 181, 199, 204, 233, 240, 241, 268, 308, 315, 322, 413, 429, 483, 486, 535, 572, 575, 581, 598, 618, 926, 935, 973, 1024, 1025, 1053, 1109, 1132], "ζ = 1": [58, 78, 82, 91, 108, 117, 122, 137, 143, 148, 165, 169, 178, 193, 215, 217, 235, 244, 289, 321, 346, 419, 430, 442, 484, 543, 564, 570, 579, 613, 638, 933, 941, 948, 953, 1040, 1070, 1126, 1156]}, "(0, 0, ζ)": {"ζ = 0": [0, 0, 0, 91, 99, 120, 130, 139, 143, 152, 159, 171, 187, 197, 205, 235, 243, 271, 294, 312, 340, 419, 436, 464, 469, 552, 558, 560, 581, 622, 628, 937, 938, 951, 951, 1064, 1073, 1127, 1128], "ζ = 1/4*": [26, 37, 67, 81, 99, 123, 128, 132, 148, 151, 161, 173, 183, 205, 209, 235, 237, 261, 289, 315, 343, 423, 436, 456, 469, 548, 557, 564, 584, 624, 628, 937, 938, 950, 951, 1066, 1074, 1121, 1134], "ζ = 1/2": [50, 59, 63, 92, 110, 127, 127, 132, 133, 145, 170, 175, 182, 214, 217, 227, 239, 242, 284, 319, 346, 431, 436, 444, 468, 546, 557, 566, 585, 627, 628, 937, 938, 951, 951, 1068, 1075, 1118, 1137]}}, "density_of_states": {"bin_width_cm-1": 100, "percent_of_modes": [8, 26, 14, 5, 10, 10, 5, 0, 0, 9, 6, 5]}, "mean_frequency_cm-1": 442, "mean_frequency_by_element_cm-1": {"Sr": 133, "Cu": 218, "P": 640, "O": 498}, "debye_temperature_of_the_mean_frequency_K": 848, "widest_gap_cm-1": 279, "branch_groups": [{"branches": 21, "range_cm-1": [0, 357], "kinetic_energy_percent": {"O": 48, "Sr": 28, "Cu": 13}}, {"branches": 4, "range_cm-1": [405, 490], "kinetic_energy_percent": {"O": 95}}, {"branches": 4, "range_cm-1": [534, 590], "kinetic_energy_percent": {"O": 75, "P": 23}}, {"branches": 2, "range_cm-1": [597, 646], "kinetic_energy_percent": {"O": 77, "P": 20}}, {"branches": 6, "range_cm-1": [925, 1091], "kinetic_energy_percent": {"O": 72, "P": 28}}, {"branches": 2, "range_cm-1": [1103, 1173], "kinetic_energy_percent": {"O": 58, "P": 42}}], "zero_point_energy_meV_per_atom": 82.2, "vibrational_free_energy_meV_per_atom": {"50 K": 82, "100 K": 80, "200 K": 70, "298 K": 54, "600 K": -30, "1000 K": -194}, "vibrational_entropy_J_per_K_mol_atoms": {"50 K": 1.5, "100 K": 5.4, "200 K": 13.1, "298 K": 19.3, "600 K": 33.2, "1000 K": 44.9}, "isochoric_heat_capacity_J_per_K_mol_atoms": {"50 K": 3.4, "100 K": 8.3, "200 K": 13.9, "298 K": 17.3, "600 K": 22.0, "1000 K": 23.7}, "isochoric_specific_heat_at_298_K_J_per_g_K": 0.523, "mean_on_site_force_constant_N_per_m": {"Sr": 109, "Cu": 237, "P": 1013, "O": 330}, "rms_displacement_along_one_axis_at_298_K_Å": {"Sr": 0.089, "Cu": 0.081, "P": 0.078, "O": 0.102}, "rms_displacement_along_one_axis_at_0_K_Å": {"Sr": 0.041, "Cu": 0.041, "P": 0.041, "O": 0.06}, "rms_displacement_by_axis_at_298_K_Å": {"Sr": {"a": 0.083, "b": 0.095, "c": 0.09}, "Cu": {"a": 0.078, "b": 0.069, "c": 0.097}, "P": {"a": 0.073, "b": 0.078, "c": 0.082}, "O": {"a": 0.092, "b": 0.108, "c": 0.109}}}, "structure": {"cell": {"a": 11.535, "b": 5.081, "c": 6.577, "beta": 106.52}, "sites": [["Sr", "4i", 0.3287, 0, 0.2836], ["Cu", "2a", 0, 0, 0], ["P", "4i", 0.3576, 0, 0.7914], ["O", "4i", 0.2288, 0, 0.6403], ["O", "4i", 0.451, 0, 0.6696], ["O", "8j", 0.1301, 0.2547, 0.061]], "relaxed_in": "r²SCAN", "starting_structure": "a calculated one from the Materials Project"}, "ground_state": {"method": "r²SCAN", "program": "dft", "energy_above_hull_meV_per_atom": 0, "magnetic_order": "antiferromagnetic"}, "notes_on_the_results": {"notes": ["The zone's boundary is listed only where a wave doubles the cell. The softest mode there has 43% of its kinetic energy on Sr, 26% on O, 18% on Cu and 13% on P, and moves the atoms mostly along b.", "The forces are those of its calculated antiferromagnetic order at 0 K.", "The remaining notes are on the crystal's structure and ground state.", "Without a U, the gap in r²SCAN of a compound with moments on an open d shell can be several times too narrow."]}, "run_times": {"this_property": ["r²SCAN single point, 270 runs (spin-polarised): from 14 s (26 atoms, 96 k-points) to 1.9 min (52 atoms, 48 k-points) on 16 vCPUs (AMD EPYC), summing to 3.8 h.", "PBEsol+U single point, 3 runs (26 atoms, spin-polarised): from 7 s (32 k-points) to 14 s (108 k-points) on 16 vCPUs (AMD EPYC), summing to 30 s.", "PBEsol+U search for the lowest filling of the orbitals (26 atoms, 12 k-points, spin-polarised, light settings): 20 s on 4 vCPUs (AMD EPYC).", "PBEsol+U relaxation (26 atoms, 32 k-points, spin-polarised, 7 steps): 17 s on 16 vCPUs (AMD EPYC).", "PBEsol+U single point with band energies, 3 runs (26 atoms, 108 k-points, spin-polarised): from 18 s (bands at 15 k-points) to 52 s (bands at 135 k-points) on 16 vCPUs (AMD EPYC), summing to 1.8 min.", "PBEsol+U DFPT permittivity and Born charges with their ground state (26 atoms, 48 k-points, 96-point k-mesh for the field's response in a reduced basis, spin-polarised): 5.9 min on 16 vCPUs (AMD EPYC).", "phonopy, phonon spectrum and thermal properties from given force constants (13 atoms): 6 s on 4 vCPUs (AMD EPYC).", "phonopy, phonon density of states from given force constants (13 atoms): 3 s on 4 vCPUs (AMD EPYC).", "phonopy, phonon dispersion from given force constants (13 atoms): 1 s on 4 vCPUs (AMD EPYC).", "Together these used 63 vCPU-hours."]}}